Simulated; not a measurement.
{"formula": "Gd3CoNi", "space_group": "C2/m", "property": "Mössbauer parameters", "of": {"nucleus": "155Gd"}, "method": {"name": "r²SCAN", "program": "dft", "known_error": "In our tests its isomer shifts missed 17 measured ones by 0.02 mm/s on average, of a range of 0.7."}, "notes": ["The parameters are for atoms at rest. Velocities are for the γ ray of 86.5 keV. The coupling is eQVzz, for the ground level's tabulated quadrupole moment Q of +1270 mb (Stone, IAEA, INDC(NDS)-0833, 2021). A site's number counts its element's sites in the structure's order.", "The isomer shift is against a source in SmPd₃, from the density at the nucleus by a straight line that is fitted to the measured shifts of 17 sites. Thirteen of those sites are in closely related silicides, and none is in an oxide. In our tests on three metals, Vzz was 0.4 to 1.6 times the measured one.", "Spin–orbit coupling is left out, which can move the gradients at and beside Gd. In our tests it moved some heavy elements' by next to nothing, and Bi's in Bi₂Se₃ by over half.", "The gradients are those of the magnetic state, whose order, uneven filling of the orbitals or slight distortion can give a site a gradient or an asymmetry that the structure's symmetry forbids.", "The remaining notes are on the crystal's structure and ground state.", "r²SCAN puts the magnetic metals Cr, Fe and Co too low in energy beside many of their compounds, so one that has been made can seem unstable, most of all where that element is among its competing phases.", "r²SCAN can give a metal moments that are too large, or that the real one lacks, and can choose the wrong order."], "values": {"sites": {"Gd1": {"isomer_shift_mm_per_s": 0.04, "quadrupole_coupling_mm_per_s": 1.6, "Vzz_1e21_V_per_m2": 3.64, "asymmetry": 0.64, "Vzz_axis": "at 77° to its shortest bond (to Co)"}, "Gd2": {"isomer_shift_mm_per_s": 0.1, "quadrupole_coupling_mm_per_s": 3.76, "Vzz_1e21_V_per_m2": 8.53, "asymmetry": 0.38, "Vzz_axis": "at 61° to its shortest bond (to Co)"}, "Gd3": {"isomer_shift_mm_per_s": 0.07, "quadrupole_coupling_mm_per_s": 1.75, "Vzz_1e21_V_per_m2": 3.99, "asymmetry": 0.32, "Vzz_axis": "at 48° to its shortest bond (to Ni)"}}, "mean_isomer_shift_mm_per_s": 0.07}, "structure": {"cell": {"a": 13.343, "b": 3.763, "c": 9.741, "beta": 107.79}, "sites": [["Gd", "4i", 0.1016, 0, 0.1767], ["Gd", "4i", 0.3588, 0, 0.132], ["Gd", "4i", 0.3682, 0, 0.5059], ["Co", "4i", 0.2366, 0, 0.7255], ["Ni", "4i", 0.0395, 0, 0.6353]], "relaxed_in": "r²SCAN", "starting_structure": "a measured one from the Crystallography Open Database"}, "ground_state": {"method": "r²SCAN", "program": "dft", "energy_above_hull_meV_per_atom": 19, "magnetic_order": "ferrimagnetic"}, "notes_on_the_results": {"notes": ["No hyperfine field is given, since in our tests at Eu and Gd its contact part was 3 to 8 times the whole measured field."]}, "run_times": {"this_property": ["r²SCAN single point with electric field gradients, 2 runs (10 atoms, spin-polarised): 3.3 min (972 k-points) and 6.7 min (2,205 k-points) on 16 vCPUs (AMD EPYC)."]}}